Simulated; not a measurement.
{"formula": "Fr5NbO4F2", "space_group": "Amm2", "property": "spin–orbit splittings at the band edges", "method": {"name": "r²SCAN with spin–orbit coupling", "program": "dft", "known_error": "In our tests on 11 semiconductors with no atom heavier than tellurium, r²SCAN's split-off energies were typically 5% under the measured ones (in Carrier and Wei, arXiv:cond-mat/0403409), while its gaps are usually too narrow, and its spin splittings have had only one test against measurement (Sakano et al., arXiv:1205.3005)."}, "notes": ["The bands, and so the gap, were made self-consistent with spin–orbit coupling, with no atom moved.", "Coordinates of k are in the reciprocal axes of the conventional cell.", "The remaining notes are on the crystal's structure and ground state.", "Nearly all the compounds of Fr from which the hull is built are copies of like elements' compounds, so a missing competing phase is likelier than usual.", "In a wide-gap oxide of Ti, V, Nb, Ta, Mo or W, the gap in r²SCAN+rVV10 is typically 0 to 15% below the measured edge of absorption, by our tests."], "values": {"r²SCAN_gap_without_the_coupling_eV": 3.7, "r²SCAN_gap_with_the_coupling_eV": 3.68, "valence_top_at": "near k = (0.01, 0, 0)", "conduction_bottom_at": "near k = (0.01, 0, 0)", "valence_spin_splitting_meV": 4, "valence_spin_splitting_coefficient_α_eV_Å": 0.09, "conduction_spin_splitting_meV": 1, "conduction_spin_splitting_coefficient_α_eV_Å": 0.08}, "structure": {"cell": {"a": 8.527, "b": 10.895, "c": 7.057}, "sites": [["Fr", "2a", 0, 0, 0], ["Fr", "8f", 0.2643, 0.1788, 0.4973], ["Nb", "2b", 0.5, 0, 0.0029], ["O", "4c", 0.3227, 0, 0.1556], ["O", "4e", 0.5, 0.1389, 0.8494], ["F", "4d", 0, 0.2315, 0.7562]], "relaxed_in": "r²SCAN+rVV10", "starting_structure": "a guess, made by putting other elements into another crystal's structure, with its cell estimated from like compounds, by learned potentials and a fit to DFT's volumes"}, "ground_state": {"method": "r²SCAN+rVV10", "program": "dft", "energy_above_hull_meV_per_atom": 31, "magnetic_order": "none"}, "notes_on_the_results": {"notes": ["Without the coupling, neither edge is a threefold level that lies clear of the other bands, so no split-off energy is given.", "Spins at the valence edge: the band's two branches lie 4.1 meV apart. The edge lies 0.023 Å⁻¹ from Γ, where time reversal makes them meet, and under 1 meV higher than the band there. Near Γ they part by 2αk, with a linear coefficient α of 0.09 eV Å along [1 0 0] and next to nothing across it. The spins turn the opposite way to k as k goes round the point, in Dresselhaus's pattern. Their component along any one axis makes up at most 79% of their squared length, with each direction of k weighted by its splitting squared. Rashba's pattern makes up 9% of the spins' squared length, with the same weights.", "Spins at the conduction edge: the band's two branches lie within 1 meV of each other. Near Γ they part by 2αk, with a linear coefficient α of 0.08 eV Å along [0 1 0], 0.07 along [1 0 0], and next to nothing at right angles to both. The spins circle round the point at right angles to k, in Rashba's pattern. Their component along any one axis makes up at most 59% of their squared length, with each direction of k weighted by its splitting squared. Rashba's pattern makes up 99% of the spins' squared length, with the same weights."]}, "run_times": {"this_property": ["r²SCAN single point, 2 runs (12 atoms): 33 s (32 k-points) and 83 s (144 k-points) on 4 vCPUs (Intel Xeon).", "r²SCAN single point with band energies, 2 runs (12 atoms, 32 k-points): 70 s (bands at 27 k-points) and 77 s (bands at 48 k-points) on 4 vCPUs (Intel Xeon).", "r²SCAN+SOC single point with band energies (12 atoms, 32 k-points, with a search for the band edges over many further k-points): 8.0 min on 16 vCPUs (Intel Xeon).", "Together these used 2.4 vCPU-hours."]}}